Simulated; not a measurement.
{"formula": "KUSe2Cl", "space_group": "P2_1/m", "property": "electric field gradients and quadrupole couplings", "method": {"name": "r²SCAN+rVV10", "program": "dft", "known_error": "In our tests on 74 crystals, none a known magnet or with a U, 83 quadrupole couplings lay typically 10% from the measured ones, but small ones can be far off, and in four salts with nearly degenerate d orbitals Fe's Mössbauer splittings were mostly 1.6 to 3 times too large."}, "notes": ["The gradients are for atoms at rest. Vzz is the tensor's principal value of largest size. A coupling is the size of eQVzz/h, for the isotope's tabulated quadrupole moment Q (Stone, IAEA, INDC(NDS)-0833, 2021). A site's number counts its element's sites in the structure's order.", "Spin–orbit coupling is left out, which can move the gradients at and beside U. In our tests it moved some heavy elements' by next to nothing, and Bi's in Bi₂Se₃ by over half.", "The gradients are those of the magnetic state, whose order, uneven filling of the orbitals or slight distortion can give a site a gradient or an asymmetry that the structure's symmetry forbids. Where it makes a site's atoms differ, the largest is given. An NQR line leaves out the hyperfine field of that order, which would split it.", "The remaining notes are on the crystal's structure and ground state.", "A partly filled 5f shell has several states in r²SCAN, and a calculation can end in one that is up to 0.1 eV per atom above the lowest, with another gap and another ranking of the magnetic orders.", "The ground state's moments on uranium are the spins alone, without the orbital moments that spin–orbit coupling brings. The real moments on uranium, and their order, may be quite different, or they may vanish.", "r²SCAN puts the filled 5f levels of uranium too high and the empty ones too low, which can close a gap, and then makes its magnetic order unreliable.", "The ground state's two gaps alone don't show whether spin–orbit coupling has inverted the bands.", "r²SCAN+rVV10 can give a metal moments that are too large, or that the real one lacks, and can choose the wrong order."], "caution": "Some of these results are doubtful; see the notes after them.", "values": {"sites": {"K": {"Vzz_1e21_V_per_m2": -0.75, "asymmetry": 0.48, "isotope": "39K", "quadrupole_coupling_size_MHz": 1.1, "highest_NQR_line_MHz": 0.571}, "U": {"Vzz_1e21_V_per_m2": null}, "Se1": {"Vzz_1e21_V_per_m2": 0.55, "asymmetry": 0.37}, "Se2": {"Vzz_1e21_V_per_m2": -1.71, "asymmetry": 0.24}, "Cl": {"Vzz_1e21_V_per_m2": 3.74, "asymmetry": 0.16, "Vzz_axis": "towards a neighbouring U", "isotope": "35Cl", "quadrupole_coupling_size_MHz": 7.38, "highest_NQR_line_MHz": 3.71}}}, "structure": {"cell": {"a": 8.778, "b": 4.191, "c": 8.796, "beta": 103.34}, "sites": [["K", "2e", 0.2383, 0.25, 0.3184], ["U", "2e", 0.3347, 0.25, 0.8229], ["Se", "2e", 0.6356, 0.25, 0.376], ["Se", "2e", 0.667, 0.25, 0.9527], ["Cl", "2e", 0.0278, 0.25, 0.7396]], "relaxed_in": "r²SCAN+rVV10", "starting_structure": "a calculated one from the Alexandria database"}, "ground_state": {"method": "r²SCAN+rVV10", "program": "dft", "energy_above_hull_meV_per_atom": 49, "magnetic_order": "ferromagnetic", "kind_of_order_is_decided_in_this_method": false}, "notes_on_the_results": {"notes": ["In 10²¹ V/m², Vzz comes out as −7.5 (asymmetry 0.24) at U. That isn't given as a value, since the f shell may be partly filled, and this calculation can't be relied on for which of its orbitals are filled.", "By Löwdin's projections, Cl's p orbital along the axis of Vzz holds 1.76 electrons, and the two across it 1.86 each on average. These counts move charge from anions to cations, so they compare only between sites with like neighbours, and to about 0.03 electron. In our tests an imbalance of under 0.2 electron followed the gradient poorly.", "At K, Se1 and Se2, a coarser mesh of k-points may change the gradient by up to a quarter, or by 0.04 × 10²¹ V/m² where it is small.", "The remaining notes are on the crystal's structure and ground state.", "The magnetic order is undecided, since the lowest states are too close to rank with confidence."]}, "run_times": {"this_property": ["r²SCAN+rVV10 single point with electric field gradients, 2 runs (10 atoms, spin-polarised): 85 s (576 k-points) and 12 min (1,200 k-points) on 16 vCPUs.", "r²SCAN+rVV10 single point (10 atoms, 300 k-points, spin-polarised): 4.2 min on 16 vCPUs (Intel Xeon).", "Together these used 4.8 vCPU-hours."]}}